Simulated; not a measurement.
{"formula": "Y2RhGe2", "space_group": "P4/mbm", "property": "Bader charges", "method": {"name": "r²SCAN, with Bader's analysis of the density", "program": "our DFT code", "known_error": "In our tests on over 100 crystals, our DFT code's and VASP's mean charges of an element differed by 0.01 e in the median, and by about 0.3 e at most, in perchlorates, where our DFT code's match a calculation with all the electrons."}, "notes": ["A Bader charge is not an oxidation state: in a salt it's usually smaller, and in an alloy it also counts how the atoms share the space.", "Our own script averages the atoms' charges, and gives any maximum of the density on a bond between two like atoms of a non-metal or metalloid to those atoms.", "Electrons between the atoms, as in an electride, count as an atom's unless the density has a maximum there."], "structure": {"cell": {"a": 6.726, "c": 4.413}, "sites": [["Y", "4g", 0.174, 0.674, 0], ["Rh", "2b", 0, 0, 0.5], ["Ge", "4h", 0.364, 0.864, 0.5]], "relaxed_in": "r²SCAN", "starting_structure": "a calculated one from the Alexandria database"}, "values": {"mean_charges_e": {"Y": 1.58, "Rh": -1.04, "Ge": -1.05}, "mean_basin_volumes_Å3": {"Y": 15.7, "Rh": 24.5, "Ge": 21.9}}, "ground_state": {"method": "r²SCAN", "program": "our DFT code", "energy_above_hull_meV_per_atom": 47, "magnetic_order": "none"}, "notes_on_the_results": {"notes": ["The remaining notes are on the crystal's structure and ground state.", "The crystal lies 47 meV per atom above another structure of this formula, one built by analogy with a form of Ho₂RhGe₂, in space group C2/m."]}, "run_times": {"this_property": ["Our DFT code, r²SCAN single point with Bader charges (10 atoms, 432 k-points): 27 s on 4 vCPUs (AMD EPYC)."]}}